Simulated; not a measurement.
{"formula": "AuAsO4", "space_group": "C2/c", "property": "point defect", "of": {"defect": "Ce on Au's site"}, "method": {"name": "HSE06 supercell at one k-point, with the atoms held where r²SCAN left them after a search in PBEsol, and corrected for its size", "program": "VASP 6.6.1, with our DFT code for the band gap and the permittivities, and pydefect 0.10.1 for the correction", "known_error": "Levels of a 4f shell weren't checked against measurement, but in r²SCAN Eu's lay 1.1 and 2.9 eV nearer the valence band, in two crystals, than an empirical model of spectra puts them."}, "notes": ["Charges from +1 to −3 were calculated, in a supercell of 48 atoms whose images lie 9.8 Å apart. There, at one mean-value k-point, away from Γ, VASP relaxed 18 defect structures with PBEsol, and then, with r²SCAN, the best at each charge that the defect held. A relaxation stops, often at its first step in the second functional, once it is predicted to gain under 4 meV more in the first or 8 meV in the second, and that gain is counted. One that runs out of steps may have up to 50 meV left. The size correction (after Kumagai and Oba) uses a static permittivity of 5.1 to 6.9 by axis.", "The remaining notes are on the crystal's structure and ground state.", "In our tests on compounds of Rh, Ir, Pd, Pt or Au with oxygen or a halogen, the gap in r²SCAN was typically 30 to 50% narrower than HSE06's, which may itself be too wide."], "caution": "Some of these results are doubtful; see the notes after them.", "structure": {"cell": {"a": 8.031, "b": 5.879, "c": 7.849, "beta": 96.33}, "sites": [["Au", "4c", 0.25, 0.25, 0], ["As", "4e", 0, 0.0658, 0.25], ["O", "8f", 0.0212, 0.2291, 0.0743], ["O", "8f", 0.1808, 0.0861, 0.7826]], "relaxed_in": "r²SCAN", "starting_structure": "a calculated one from the Materials Project"}, "values": {"stable_charges": null, "transition_levels": null}, "ground_state": {"method": "r²SCAN", "program": "our DFT code", "energy_above_hull_meV_per_atom": 0, "magnetic_order": "none"}, "notes_on_the_results": {"notes": ["VASP then ran HSE06 on four of the defect's structures and on the perfect cell, with the atoms held. Those are the states that were stable in r²SCAN or might become so, and the hybrid hasn't tested any other charge. The valence-band top is the perfect cell's highest level, moved by r²SCAN's step from its k-point to the true top, and the gap of 3.7 eV is HSE06's by our DFT code. These values leave out spin–orbit coupling, which widens the ground state's gap by 0.02 eV.", "Its levels in HSE06 aren't settled, since not every run finished soundly.", "Counting from the valence-band top, the study from r²SCAN's energies, in the same gap, has (+1/0) at 2.27 eV; (0/−2) at 3.26 eV.", "These further numbers aren't settled. By HSE06's own states, at +1 and −1, (+1/−1) lies 0.84 eV below the conduction-band bottom.", "Places off the site weren't searched at a charge of +1, and so small an ion may lie lower at one."]}, "run_times": {"this_property": ["Our DFT code, r²SCAN single point (12 atoms, 48 k-points): 9 s on 4 vCPUs (AMD EPYC).", "Our DFT code, HSE06 single point with band energies (12 atoms, 48 k-points, bands at 3 k-points): 54 s on 16 vCPUs (AMD EPYC).", "Our DFT code, r²SCAN single point with band energies (12 atoms, 108 k-points, bands at 4 k-points): 12 s on 4 vCPUs (AMD EPYC).", "Our DFT code, r²SCAN DFPT Γ-point phonons, permittivity and Born charges with their ground state (12 atoms, 96 k-points, further k-points of its own for the field's response): 31 s on 16 vCPUs (AMD EPYC).", "pydefect, finite-size charge corrections, 21 runs: 2 to 3 s each on 4 vCPUs, summing to 54 s.", "Its runs, timed or not, include those on the perfect crystal, and the semilocal search for the defect's structures."]}}